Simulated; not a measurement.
{"formula": "Hf2AgZn", "space_group": "P4mm", "property": "electric field gradients and quadrupole couplings", "method": {"name": "r²SCAN", "program": "dft", "known_error": "In our tests on 74 crystals, 83 quadrupole couplings of various elements lay typically 10% from the measured ones, and within 25% four times in five, though small ones can be far off."}, "notes": ["The gradients are for atoms at rest. Vzz is the tensor's principal value of largest size. A coupling is the size of eQVzz/h, for the isotope's tabulated quadrupole moment Q (Stone, IAEA, INDC(NDS)-0833, 2021). A site's number counts its element's sites in the structure's order.", "Spin–orbit coupling is left out, which can move the gradients at and beside Hf. In our tests it moved some heavy elements' by next to nothing, and Bi's in Bi₂Se₃ by over half."], "caution": "Some of these results are doubtful; see the notes after them.", "structure": {"cell": {"a": 3.144, "c": 7.624}, "sites": [["Hf", "1a", 0, 0, 0], ["Hf", "1b", 0.5, 0.5, 0.276], ["Ag", "1a", 0, 0, 0.5463], ["Zn", "1b", 0.5, 0.5, 0.7452]], "relaxed_in": "r²SCAN", "starting_structure": "a guess, made by putting other elements into a known structure and scaling its cell"}, "values": {"sites": {"Hf1": {"Vzz_1e21_V_per_m2": 0.46, "asymmetry": 0.0, "isotope": "177Hf", "quadrupole_coupling_size_MHz": 37.5, "highest_NQR_line_MHz": 8.03}, "Hf2": {"Vzz_1e21_V_per_m2": 0.33, "asymmetry": 0.0, "isotope": "177Hf", "quadrupole_coupling_size_MHz": 26.9, "highest_NQR_line_MHz": 5.77}, "Ag": {"Vzz_1e21_V_per_m2": -4.0, "asymmetry": 0.0}, "Zn": {"Vzz_1e21_V_per_m2": -1.56, "asymmetry": 0.0, "Vzz_axis": "along c", "isotope": "67Zn", "quadrupole_coupling_size_MHz": 4.61, "highest_NQR_line_MHz": 1.38}}}, "ground_state": {"method": "r²SCAN", "program": "dft", "energy_above_hull_meV_per_atom": 43, "magnetic_order": "none"}, "notes_on_the_results": {"notes": ["At Hf1, Hf2 and Ag, a coarser mesh of k-points may change the gradient by up to a quarter, or by 0.04 × 10²¹ V/m² where it is small.", "The remaining notes are on the crystal's structure and ground state.", "The crystal's relaxation moved far from the starting structure."]}, "run_times": {"this_property": ["r²SCAN single point with electric field gradients (4 atoms, 12,960 k-points): 35 s on 16 vCPUs (AMD EPYC).", "r²SCAN single point with electric field gradients (4 atoms, 5,054 k-points): 59 s on 4 vCPUs (AMD EPYC).", "Together these used 13 vCPU-minutes."]}}